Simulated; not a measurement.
{"formula": "Rh2SnSb", "space_group": "P2_1/m", "property": "Bader charges", "method": {"name": "r²SCAN, with Bader's analysis of the density", "program": "our DFT code", "known_error": "In our tests on over 100 crystals, our DFT code's and VASP's mean charges of an element differed by 0.01 e in the median, and by about 0.3 e at most, in perchlorates, where our DFT code's match a calculation with all the electrons."}, "notes": ["A Bader charge is not an oxidation state: in a salt it's usually smaller, and in an alloy it also counts how the atoms share the space.", "Our own script averages the atoms' charges, and gives any maximum of the density on a bond between two like atoms of a non-metal or metalloid to those atoms.", "Electrons between the atoms, as in an electride, count as an atom's unless the density has a maximum there.", "The values leave out spin–orbit coupling."], "values": {"mean_charges_e": {"Rh": -0.58, "Sn": 0.64, "Sb": 0.53}, "mean_basin_volumes_Å3": {"Rh": 18.4, "Sn": 18.4, "Sb": 19.1}}, "structure": {"cell": {"a": 5.831, "b": 3.877, "c": 6.564, "beta": 90.02}, "sites": [["Rh", "2e", 0.0049, 0.25, 0.2896], ["Rh", "2e", 0.5069, 0.25, 0.1985], ["Sn", "2e", 0.6962, 0.25, 0.5841], ["Sb", "2e", 0.2015, 0.25, 0.9115]], "relaxed_in": "r²SCAN", "starting_structure": "a calculated one from the Open Quantum Materials Database"}, "ground_state": {"method": "r²SCAN", "program": "our DFT code", "energy_above_hull_meV_per_atom": 0, "magnetic_order": "none"}, "run_times": {"this_property": ["Our DFT code, r²SCAN single point with Bader charges (8 atoms, 600 k-points): 17 s on 16 vCPUs (AMD EPYC)."]}}